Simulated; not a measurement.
{"formula": "CaIrO3", "space_group": "Pnma", "property": "Raman spectrum", "method": {"name": "harmonic modes at Γ, from force constants by displacements in r²SCAN", "program": "The DFT code, with our own scripts for the modes and their symmetries", "known_error": "In our tests on 8 metals, half of 23 measured Raman lines were met within 2.1%, but three were 13 to 15% off."}, "notes": ["Only a few kinds of bond are examined in naming a mode's motion, so it may also stretch others.", "The lines' areas aren't calculated.", "Scattering by magnons is left out.", "The k-points can move a metal's low modes far: in our tests a denser mesh raised one by half in one metal, and made a large imaginary one real in another.", "The values leave out spin–orbit coupling.", "The remaining notes are on the crystal's structure and ground state.", "A real form can lie above another if it is made at high pressure or temperature. DFT can also misrank two forms, as r²SCAN puts rutile above anatase, and hcp Co above bcc.", "Without a U, r²SCAN can turn an insulating oxide or halide with moments into a metal.", "r²SCAN can give a metal moments that are too large, or that the real one lacks, and can choose the wrong order."], "caution": "Some of these results are doubtful; see the notes after them.", "values": {"lines_allowed_by_symmetry": 24, "strongest_line_cm-1": null, "strongest_line_percent_of_area": null, "strongest_line_efficiency_1e-9_per_cm_per_sr": null, "total_efficiency_1e-9_per_cm_per_sr": null, "lines": [{"frequency_cm-1": 156, "symmetry": "B1g", "kinetic_energy_and_motion": "O 73%, Ca 27%"}, {"frequency_cm-1": 168, "symmetry": "Ag", "kinetic_energy_and_motion": "Ca 73%, O 27%"}, {"frequency_cm-1": 168, "symmetry": "B2g", "kinetic_energy_and_motion": "Ca 82%, O 18%"}, {"frequency_cm-1": 195, "symmetry": "Ag", "kinetic_energy_and_motion": "O 69%, Ca 31%"}, {"frequency_cm-1": 197, "symmetry": "B3g", "kinetic_energy_and_motion": "Ca 71%, O 29%"}, {"frequency_cm-1": 236, "symmetry": "B1g", "kinetic_energy_and_motion": "Ca 65%, O 35%"}, {"frequency_cm-1": 237, "symmetry": "B2g", "kinetic_energy_and_motion": "O 54%, Ca 46%"}, {"frequency_cm-1": 252, "symmetry": "B3g", "kinetic_energy_and_motion": "O 75%, Ca 25%"}, {"frequency_cm-1": 258, "symmetry": "Ag", "kinetic_energy_and_motion": "Ca 61%, O 39%"}, {"frequency_cm-1": 276, "symmetry": "B2g", "kinetic_energy_and_motion": "Ca 53%, O 47%"}, {"frequency_cm-1": 299, "symmetry": "Ag", "kinetic_energy_and_motion": "O 82%, Ca 18%"}, {"frequency_cm-1": 343, "symmetry": "B2g", "kinetic_energy_and_motion": "O 93%"}, {"frequency_cm-1": 395, "symmetry": "B1g", "kinetic_energy_and_motion": "O 92%"}, {"frequency_cm-1": 420, "symmetry": "Ag", "kinetic_energy_and_motion": "O 89%"}, {"frequency_cm-1": 444, "symmetry": "B3g", "kinetic_energy_and_motion": "O 97%"}, {"frequency_cm-1": 451, "symmetry": "B2g", "kinetic_energy_and_motion": "O 91%"}, {"frequency_cm-1": 457, "symmetry": "Ag", "kinetic_energy_and_motion": "O 95%"}, {"frequency_cm-1": 478, "symmetry": "B2g", "kinetic_energy_and_motion": "O 97%"}, {"frequency_cm-1": 528, "symmetry": "B1g", "kinetic_energy_and_motion": "O 100%; stretches Ir–O"}, {"frequency_cm-1": 561, "symmetry": "B3g", "kinetic_energy_and_motion": "O 100%; stretches Ir–O"}, {"frequency_cm-1": 579, "symmetry": "B2g", "kinetic_energy_and_motion": "O 99%; stretches Ir–O"}, {"frequency_cm-1": 590, "symmetry": "Ag", "kinetic_energy_and_motion": "O 100%; stretches Ir–O"}, {"frequency_cm-1": 603, "symmetry": "B3g", "kinetic_energy_and_motion": "O 100%; stretches Ir–O"}, {"frequency_cm-1": 611, "symmetry": "B1g", "kinetic_energy_and_motion": "O 100%; stretches Ir–O"}], "optical_modes_by_where_symmetry_allows_them": {"Raman": "7Ag + 5B1g + 7B2g + 5B3g", "infrared": "9B1u + 7B2u + 9B3u", "neither Raman nor infrared": "8Au"}}, "structure": {"cell": {"a": 5.632, "b": 7.657, "c": 5.296}, "sites": [["Ca", "4c", 0.0653, 0.25, 0.4798], ["Ir", "4a", 0, 0, 0], ["O", "4c", 0.4593, 0.25, 0.6082], ["O", "8d", 0.1965, 0.5532, 0.69]], "relaxed_in": "r²SCAN", "starting_structure": "a calculated one from the Materials Project"}, "ground_state": {"method": "r²SCAN", "program": "dft", "energy_above_hull_meV_per_atom": 39, "magnetic_order": "ferromagnetic"}, "notes_on_the_results": {"notes": ["In r²SCAN the crystal has no gap, so any laser would be in resonance.", "A separate calculation of its harmonic spectrum, by frozen waves, found no imaginary mode at its own wavevectors.", "The remaining notes are on the crystal's structure and ground state.", "The crystal lies 39 meV per atom above another structure of this formula, a measured one (COD 9010357) in space group Cmcm.", "The moments vanish in a run with spin–orbit coupling, so the magnetic order that is given may exist only without it."]}, "run_times": {"this_property": ["r²SCAN finite-difference Γ-point phonons with their ground state (20 atoms, 392 k-points, spin-polarised): 30 min on 16 vCPUs (AMD EPYC)."]}}